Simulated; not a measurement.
{"formula": "WFeP8", "space_group": "P-31c", "property": "electric field gradients and quadrupole couplings", "method": {"name": "r²SCAN", "program": "dft", "known_error": "In our tests on 74 crystals, 83 quadrupole couplings of various elements lay typically 10% from the measured ones, and within 25% four times in five, though small ones can be far off."}, "notes": ["The gradients are for atoms at rest. Vzz is the tensor's principal value of largest size. A site's number counts its element's sites in the structure's order.", "Spin–orbit coupling is left out, which can move the gradients at and beside W. In our tests it moved some heavy elements' by next to nothing, and Bi's in Bi₂Se₃ by over half.", "We haven't compared a gradient at W with measurement, so the known error doesn't cover it.", "The remaining notes are on the crystal's structure and ground state.", "r²SCAN puts the magnetic metals Cr, Fe and Co too low in energy beside many of their compounds, so one that has been made can seem unstable, most of all where that element is among its competing phases."], "caution": "Some of these results are doubtful; see the notes after them.", "structure": {"cell": {"a": 6.168, "c": 8.731}, "sites": [["W", "2c", "1/3", "2/3", 0.25], ["Fe", "2b", 0, 0, 0], ["P", "4f", "1/3", "2/3", 0.5347], ["P", "12i", 0.0432, 0.3135, 0.6484]], "relaxed_in": "r²SCAN", "starting_structure": "a guess, made by putting other elements into another crystal's structure, and relaxing or resizing it with learned potentials"}, "values": {"sites": {"W": {"Vzz_1e21_V_per_m2": 2.26, "asymmetry": 0.0}, "Fe": {"Vzz_1e21_V_per_m2": -1.18, "asymmetry": 0.0, "Vzz_axis": "along c"}, "P1": {"Vzz_1e21_V_per_m2": -2.29, "asymmetry": 0.0}, "P2": {"Vzz_1e21_V_per_m2": -7.21, "asymmetry": 0.39}}}, "ground_state": {"method": "r²SCAN", "program": "dft", "energy_above_hull_meV_per_atom": 66, "magnetic_order": "none"}, "notes_on_the_results": {"notes": ["By Löwdin's projections, Fe's d orbitals hold 7.11 electrons, and dxy + dx²−y² − (dxz + dyz)/2 − dz² is −0.07, with z along the axis of Vzz. These counts move charge from anions to cations, so they compare only between sites with like neighbours, and to about 0.03 electron. A positive imbalance makes Vzz more positive, but uneven p orbitals, which aren't counted, often outweigh it.", "At W, P1 and P2, a coarser mesh of k-points may change the gradient by up to a quarter, or by 0.04 × 10²¹ V/m² where it is small.", "The remaining notes are on the crystal's structure and ground state.", "The ground state's bands, in r²SCAN, touch or overlap only slightly, and that functional can close a real gap."]}, "run_times": {"this_property": ["r²SCAN single point with electric field gradients, 2 runs (20 atoms): 9 s (384 k-points) and 15 s (648 k-points) on 16 vCPUs (AMD EPYC).", "r²SCAN single point (20 atoms, 384 k-points): 14 s on 16 vCPUs (AMD EPYC).", "Together these used 10 vCPU-minutes."]}}